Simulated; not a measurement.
{"formula": "AsI3", "space_group": "R-3", "property": "the gap in a hybrid that is tuned to an exact condition in this crystal", "method": {"name": "an optimally tuned hybrid, starting from the crystal as relaxed in r²SCAN+rVV10", "program": "Our DFT code; Quantum ESPRESSO 7.5 and the patched development version 8.0dev_s227 for the tuning; Wannier90 4.0.3", "run_in": "an optimally tuned hybrid with spin–orbit coupling", "in_general": "It is a PBE-based variant of Wing et al.'s hybrid (arXiv:2012.03278). Exact exchange has a share 1/ε∞ at long range. At short range it is tuned until removing an electron from a valence Wannier function costs its level's depth. Elements beyond Ni bring spin–orbit coupling. On 16 simple solids' measured cells, ours missed measured gaps by 0.13 eV on average, 0.4 at worst, allowing for omitted zero-point motion. Quantum ESPRESSO gives the energies, Wannier90 the function, pydefect the images' term and our DFT code the bands. Our own scripts find the share and the function's level and spread, and take spin–orbit coupling and off-mesh edges from a simpler hybrid.", "caveats": ["With r²SCAN's permittivity in place of a hybrid's, this version's gaps lay 0.1 eV under the published method's on average in 16 solids, and 0.3 eV under at most."]}, "notes": ["The crystal as relaxed in r²SCAN+rVV10 was calculated, with no atom moved, in a hybrid based on PBE whose share of exact exchange changes smoothly with the distance between electrons, from one value to another, and is half-way at 1.3 Å. That distance, set by a range parameter of 0.2 per bohr, is held fixed. Quantum ESPRESSO and Wannier90 tuned the share, and our DFT code gave the bands.", "The share at short range was tuned on a Wannier function of the topmost isolated valence bands (9 per formula unit), the one whose mean level was highest in a first trial. Its centre is at I, and its spread is 2.34 Å²."], "values": {"band_gap_by_the_optimally_tuned_hybrid_in_eV": 2.86, "excess_of_the_least_direct_gap_over_the_band_gap_by_the_optimally_tuned_hybrid_in_eV": 0.17, "tuned_share_of_exact_exchange_at_short_range_in_%": 33.7, "spread_of_the_Wannier_function_that_it's_tuned_on_in_Å²": 2.34}, "structure": {"cell": {"a": 7.156, "c": 20.419}, "sites": [["As", "6c", 0, 0, 0.1824], ["I", "18f", 0.0055, 0.3251, 0.7495]], "relaxed_in": "r²SCAN+rVV10", "starting_structure": "a measured one from the Crystallography Open Database"}, "notes_on_the_results": {"notes": ["At long range the share is 14.3%, the inverse of the electronic permittivity, which by perturbation theory in r²SCAN is 7.01, the mean of the principal values 5.78, 7.62 and 7.62.", "In exact theory, taking an electron out of the highest filled level costs just that level's depth. A solid's bands are too spread out to show whether a hybrid obeys this, so it is asked of the function. In a cell of 32 atoms, with 0.28 eV added for the hole's periodic images, taking the electron out cost 0.14 eV more than the depth at a share of 26%, and 0.01 eV more than the depth at a share of 33%. A straight line through those gives the tuned share, 33.7%. An error of a tenth in the images' term would move that by 1.5 points.", "Band gap in the tuned hybrid, with spin–orbit coupling: 2.86 eV, indirect, from a point near k = (0.21, −0.11, 0.72) to Γ. At their nearest, the two edges' k-points lie 0.29 Å⁻¹ apart. The least direct gap is 3.02 eV, at a point near k = (0.26, −0.11, 0.33). Without the coupling the band gap is 3.23 eV. The change that the coupling makes was found on a coarser k-mesh. Here k is in the reciprocal axes of the conventional cell."]}, "run_times": {"this_calculation": ["Our DFT code, r²SCAN DFPT permittivity and Born charges with their ground state (8 atoms, 4×4×4 k-mesh, 6×6×6 k-mesh for the field's response in a reduced basis): 3.7 min on 16 vCPUs (AMD EPYC).", "pydefect, image-charge correction: 2 s on 4 vCPUs (AMD EPYC).", "Our DFT code, PBE-based global hybrid single point with band energies, 2 runs (8 atoms): 70 s (50 k-points, bands at 5 k-points) and 2.5 min (3×3×3 k-mesh, bands at 6 k-points) on 16 vCPUs (AMD EPYC).", "Our DFT code, range-separated hybrid single point, 2 runs (8 atoms): 30 s (3×3×3 k-mesh) and 58 s (50 k-points) on 16 vCPUs (Intel Xeon).", "Our DFT code, r²SCAN+SOC single point with band energies (8 atoms, 25 k-points, with a search for the band edges over many further k-points): 2.5 min on 16 vCPUs (AMD EPYC).", "Our DFT code, PBE-based global hybrid+SOC single point with band energies (8 atoms, 3×3×3 k-mesh, bands at 4 k-points): 4.8 min on 32 vCPUs (Intel Xeon)."]}}